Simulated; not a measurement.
{"formula": "Cs3Na2ScF9", "space_group": "P-3m1", "property": "magnetic ground state among collinear orders", "method": {"name": "r²SCAN", "program": "dft", "known_error": "On oxides and halides that come out as metals without a U in our tests, it told rightly whether a magnet has a net moment or is an antiferromagnet in 25 of 44, and gave moments to 32 of 38 that have no magnetic order. Its competing phases and elements may have used any of our builds. Put on one zero, their energies agreed within 0.13 meV per atom in nine of ten, but about one magnetic run in fifty ended in another state."}, "notes": ["The moments are spins alone, and a site's is that within a sphere whose radius is about 0.4 of its atom's shortest bond.", "A label such as F1 counts that element's sites, in the structure's order.", "r²SCAN can give a metal moments that are too large, or that the real one lacks, and can choose the wrong order."], "caution": "Some of these results are doubtful; see the notes after them.", "values": {"magnetic_order": "ferromagnetic", "kind_of_order_is_decided_in_this_method": false, "net_moment_μB_per_formula_unit": 1.0, "magnetisation_T": 0.045, "site_moments_μB": {"F1": 0.33}, "spin_polarisation_at_fermi_level_percent": -100, "whole_band_gap_of_the_insulating_spin_eV": 7.79, "list_of_orders": [{"order": "parallel spins", "energy_meV_per_magnetic_atom": 0}, {"order": "spins opposed in none of the F1–F1 pairs at 3.10 Å, none at 5.37 Å and all at 7.84 Å", "energy_meV_per_magnetic_atom": 0.0}, {"order": "spins opposed in 1/3 of the F1–F1 pairs at 3.10 Å, 2/3 at 5.37 Å and all at 7.84 Å", "energy_meV_per_magnetic_atom": 10.1}, {"order": "spins opposed in 1/3 of the F1–F1 pairs at 3.10 Å, 2/3 at 5.37 Å and none at 7.84 Å", "energy_meV_per_magnetic_atom": 10.1}]}, "structure": {"cell": {"a": 6.205, "c": 7.838}, "sites": [["Cs", "1a", 0, 0, 0], ["Cs", "2d", "1/3", "2/3", 0.3245], ["Na", "2d", "1/3", "2/3", 0.8099], ["Sc", "1b", 0, 0, 0.5], ["F", "3e", 0.5, 0, 0], ["F", "6i", 0.1542, 0.8458, 0.6489]], "relaxed_in": "r²SCAN", "starting_structure": "a calculated one from the Alexandria database"}, "ground_state": {"method": "r²SCAN", "program": "dft", "energy_above_hull_meV_per_atom": 34}, "notes_on_the_results": {"notes": ["By their coarse meshes of k-points, the list's energies can be several meV off.", "The polarisation is averaged over about 0.1 eV, and is negative since it favours the minority spin.", "The magnetic order is undecided, since the lowest states are too close to rank with confidence. One of them has opposed spins and no net moment, and the values are for another.", "This is the lowest state found from seven collinear starts. The list's distances and energies, per magnetic atom, are from rougher runs with fewer k-points, on the structure relaxed from parallel spins. With the full k-points, and relaxed only where that promised a gain, the best other state lies within 0.1 meV per magnetic atom of it. The list leaves out further states, from +11.3 up. The atoms that count as magnetic here are 1/3 of the F.", "The ground state's Fermi level lies about 0.1 eV below a gap of about 7.4 eV, with 1 hole between them for every 15 atoms. It is a half-metal, with its gap in the majority spin. The crystal's carriers and moments are those of holes in its anions' p bands. A functional without exact exchange spreads such holes too far, and so can a hybrid on the same symmetric structure. A real crystal would probably trap them, on single anions or in bonds between two, and not be a magnetic metal."]}}